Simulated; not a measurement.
{"formula": "Pt2MnAl", "space_group": "I4/mmm", "property": "shifts of the vibrations at Γ with pressure", "method": {"name": "harmonic modes at Γ, from force constants by displacements in r²SCAN, in cells with 2% less and more volume, with the shape and atoms relaxed, in the same magnetic order", "program": "The DFT code, with our own scripts for the modes and their slopes", "known_error": "In our only test on a metal, Sb, the slope was nearly twice the measured one, while in 14 insulators without moments, half of 62 measured slopes, all under 10 cm⁻¹ per GPa, were met within 0.4."}, "notes": ["A Grüneisen parameter is −d ln ν/d ln V, and a slope is that times the frequency over the bulk modulus, both at zero pressure and 0 K.", "In our tests, two codes' Grüneisen parameters differed by up to 0.15 for lines above 170 cm⁻¹, and mostly by up to 0.4 for those from 90 to 150, and none under 90 was compared. For a line near 90 cm⁻¹ that pressure softens fast, they were −5.9 and −4.4.", "In our tests on 20 non-magnetic metals in r²SCAN, 1.5 times the k-points along each axis changed the highest line's Grüneisen parameter by 3% or less in 18, and by 10 and 14% in the other two.", "The k-points can move a metal's low modes far: in our tests a denser mesh raised one by half in one metal, and made a large imaginary one real in another.", "Wavevectors q are in the reciprocal axes of the conventional cell.", "The values leave out spin–orbit coupling.", "The remaining notes are on the crystal's structure and ground state.", "r²SCAN can give a metal moments that are too large, or that the real one lacks, and can choose the wrong order."], "caution": "Some of these results are doubtful; see the notes after them.", "values": {"highest_mode_slope_cm-1_per_GPa": 2.7, "highest_mode_gruneisen_parameter": 1.72, "least_gruneisen_parameter_of_modes_from_50_cm-1": 1.72, "modes": [{"frequency_cm-1": 93, "symmetry": "Eg", "allowed_in": "Raman", "gruneisen_parameter": 3.1, "slope_cm-1_per_GPa": 1.5, "kinetic_energy_and_motion": "Pt 100%"}, {"frequency_cm-1": 142, "symmetry": "B1g", "allowed_in": "Raman", "gruneisen_parameter": 2.2, "slope_cm-1_per_GPa": 1.7, "kinetic_energy_and_motion": "Pt 100%"}, {"frequency_cm-1": 185, "symmetry": "A2u", "allowed_in": "infrared", "gruneisen_parameter": 2.39, "slope_cm-1_per_GPa": 2.3, "kinetic_energy_and_motion": "Mn 66%, Pt 17%, Al 17%"}, {"frequency_cm-1": 210, "symmetry": "Eu", "allowed_in": "infrared", "gruneisen_parameter": 2.63, "slope_cm-1_per_GPa": 2.9, "kinetic_energy_and_motion": "Mn 67%, Pt 17%, Al 16%"}, {"frequency_cm-1": 247, "symmetry": "Eu", "allowed_in": "infrared", "gruneisen_parameter": 2.48, "slope_cm-1_per_GPa": 3.2, "kinetic_energy_and_motion": "Al 78%, Mn 21%"}, {"frequency_cm-1": 298, "symmetry": "A2u", "allowed_in": "infrared", "gruneisen_parameter": 1.72, "slope_cm-1_per_GPa": 2.7, "kinetic_energy_and_motion": "Al 77%, Mn 22%"}], "bulk_modulus_GPa": 190, "percent_change_of_axes_for_1_percent_of_volume": {"a": 0.36, "c": 0.28}}, "structure": {"cell": {"a": 4.541, "c": 5.687}, "sites": [["Pt", "4d", 0, 0.5, 0.25], ["Mn", "2a", 0, 0, 0], ["Al", "2b", 0, 0, 0.5]], "relaxed_in": "r²SCAN", "starting_structure": "a calculated one from the Materials Project"}, "ground_state": {"method": "r²SCAN", "program": "dft", "energy_above_hull_meV_per_atom": 54, "magnetic_order": "antiferromagnetic", "kind_of_order_is_decided_in_this_method": false}, "notes_on_the_results": {"notes": ["If it's really a metal, free electrons largely hide the infrared lines.", "Its harmonic spectrum, by frozen waves in a larger cell than the primitive one, has a mode of 40i cm⁻¹ at q = (1/2, 0, 0), so the crystal may distort at 0 K, and all of this is for the undistorted structure. r²SCAN can invent an imaginary mode in a magnetic metal: in our test it gave a stable ferromagnet (hcp Co) a large one, in two programs.", "The remaining notes are on the crystal's structure and ground state.", "The crystal's relaxation began in space group Fm-3m with 4 atoms in the primitive cell, and didn't keep that symmetry.", "The magnetic order is undecided, since the lowest states are too close to rank with confidence."]}, "run_times": {"this_property": ["r²SCAN relaxation in a fixed cell, 7 runs (16 atoms, 432 k-points, spin-polarised, 1 step): 15 to 27 s each on 16 vCPUs (AMD EPYC), summing to 2.2 min.", "r²SCAN finite-difference Γ-point phonons with their ground state, 3 runs (16 atoms, 432 k-points, spin-polarised): 17 min each on 16 vCPUs (AMD EPYC), summing to 51 min.", "Together these used 14 vCPU-hours."]}}